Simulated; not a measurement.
{"formula": "Ca6TaO8", "space_group": "Fm-3m", "property": "magnetic ground state among collinear orders", "method": {"name": "r²SCAN", "program": "dft", "known_error": "On oxides and halides that come out as metals without a U in our tests, it told rightly whether a magnet has a net moment or is an antiferromagnet in 25 of 44, and gave moments to 32 of 38 that have no magnetic order. Its competing phases and elements may have used one too. Put on one zero, their energies agreed within 0.13 meV per atom in nine of ten, but about one magnetic run in fifty ended in another state."}, "notes": ["The moments are spins alone, and a site's is that within a sphere whose radius is about 0.4 of its atom's shortest bond.", "The values with spin–orbit coupling rest on a further run, with no atom moved and the spins started along c. All the others leave it out.", "No start had opposed spins.", "The polarisation is averaged over about 0.1 eV.", "Without a U, r²SCAN can turn an insulating oxide or halide with moments into a metal.", "r²SCAN can give a metal moments that are too large, or that the real one lacks, and can choose the wrong order."], "caution": "Some of these results are doubtful; see the notes after them.", "values": {"magnetic_order": "ferromagnetic", "kind_of_order_is_decided_in_this_method": false, "net_moment_μB_per_formula_unit": 0.24, "magnetisation_T": 0.013, "site_moments_μB": {"Ta": 0.07}, "spin_polarisation_at_fermi_level_percent": 19, "with_spin_orbit": {"net_spin_moment_μB_per_formula_unit": 0.46}, "without_it_on_the_same_k_points": {"net_spin_moment_μB_per_formula_unit": 0.47}, "list_of_orders": [{"order": "parallel spins", "energy_meV_per_magnetic_atom": -9.7}, {"order": "no moments", "energy_meV_per_magnetic_atom": 0}]}, "structure": {"cell": {"a": 9.482}, "sites": [["Ca", "24d", 0, 0.25, 0.25], ["Ta", "4a", 0, 0, 0], ["O", "8c", 0.25, 0.25, 0.25], ["O", "24e", 0.2162, 0, 0]], "relaxed_in": "r²SCAN", "starting_structure": "a calculated one from the Alexandria database"}, "ground_state": {"method": "r²SCAN", "program": "dft", "energy_above_hull_meV_per_atom": 77}, "notes_on_the_results": {"notes": ["By their coarse meshes of k-points, the list's energies can be several meV off.", "The magnetic order is undecided, since the lowest states are too close to rank with confidence. The values are for one of them.", "This is the lowest state found from two collinear starts. The list's distances and energies, per Ta, are from rougher runs with fewer k-points, on the structure relaxed from parallel spins. With the full k-points, and relaxed only where that promised a gain, the best other state lies 0.9 meV per Ta higher. Most of the moment lies outside the spheres of the atoms that count as magnetic, so these energies aren't couplings between those atoms' spins.", "The ground state's Fermi level lies about 0.4 eV above a gap of about 4.5 eV, with 1 electron between them for every 15 atoms."]}}